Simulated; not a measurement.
{"formula": "HfSnS3", "space_group": "P2_1/m", "property": "relaxed structure and formation energy", "method": {"name": "r²SCAN+rVV10", "program": "dft", "known_error": "On layered crystals in our tests, it missed measured formation enthalpies by 0.08 eV per atom and volumes by 1.9% on average. Its competing phases and elements may have used any of our builds. Put on one zero, their energies agreed within 0.13 meV per atom in nine of ten, but about one magnetic run in fifty ended in another state."}, "notes": ["A learned potential took the relaxation's first steps, and DFT finished it. No distortion of lower symmetry was looked for, except any that an order of spins or orbitals brings, so the crystal may be unstable against one.", "The values with spin–orbit coupling rest on a further run, with no atom moved. All the others leave it out.", "The hull is built from a list of measured and predicted phases of these elements, in the same method. Most of those were relaxed by a learned potential and then loosely by DFT, which in a few left the potential's cell as it was.", "In our tests the cohesive energies of 22 transition metals missed by 0.4 eV per atom on average, and a compound carries its elements' errors in proportion.", "A label such as S1 counts that element's sites, in the structure's order.", "The formation energy is relative to hcp Hf, grey Sn and orthorhombic S₈."], "caution": "Some of these results are doubtful; see the notes after them.", "values": {"formation_energy_eV_per_atom": -1.212, "energy_above_hull_meV_per_atom": 92, "cohesive_energy_eV_per_atom": 5.09, "band_gap_eV": 0.56, "gap_is_direct": false, "least_direct_gap_eV": 0.72, "density_g_per_cm3": 5.47, "volume_Å3_per_atom": 23.86, "magnetic_order": "none", "formation_energy_with_spin_orbit_eV_per_atom": -1.206, "band_gap_with_spin_orbit_eV": 0.56, "least_direct_gap_with_spin_orbit_eV": 0.72, "dimensions_of_bonding": 2, "is_polar": false, "nearest_neighbours_Å": {"Hf–S": 2.49, "Sn–S": 2.6}, "neighbours": {"Hf": "6 S (2 at 2.49, 1 at 2.53 and 3 at 2.61 Å) [HfS₆ octahedron, angles 82 to 97°]", "Sn": "4 S (2 at 2.60, 1 at 2.86 and 1 at 2.87 Å) [SnS₄, with angles of 82, 90, 106 and 169°; 2 more S at 3.36 Å]", "S1": "2 Hf at 2.49 Å (95° apart) and 1 Sn at 2.86 Å", "S2": "1 Hf at 2.53 Å and 2 Sn at 2.60 Å", "S3": "3 Hf at 2.61 Å and 1 Sn at 2.87 Å"}, "shortest_distances_of_other_pairs_Å": {"Hf–Hf": 3.68, "Sn–Sn": 3.68, "Hf–Sn": 3.91}, "lowest_mixture_of_other_formulas": [{"formula": "HfS2", "space_group": "P-3m1", "share_of_atoms": 0.6, "formation_energy_eV_per_atom": -1.806, "structure_is_from": "the Materials Project"}, {"formula": "SnS", "space_group": "Pnma", "share_of_atoms": 0.4, "formation_energy_eV_per_atom": -0.522, "structure_is_from": "the Materials Project"}], "energy_above_that_mixture_meV_per_atom": 80}, "measured": ["Measured on HfSnS3 (orthorhombic, Pnma): density 5.578 g/cm³ (calculated from X-ray cell).", "Measured on HfSnS3 (Pnma): volume 23.42 Å³/atom (diffraction)."], "structure": {"cell": {"a": 7.239, "b": 3.683, "c": 8.962, "beta": 93.09}, "sites": [["Hf", "2e", 0.0635, 0.25, 0.1899], ["Sn", "2e", 0.4599, 0.25, 0.7999], ["S", "2e", 0.0878, 0.25, 0.6747], ["S", "2e", 0.3679, 0.25, 0.3433], ["S", "2e", 0.801, 0.25, 0.9792]], "relaxed_in": "r²SCAN+rVV10", "before_relaxation": {"source": "a calculated one from the Alexandria database", "space_group": "P2_1/m", "cell": {"a": 7.267, "b": 3.716, "c": 9.637, "beta": 93.67}, "sites": [["Hf", "2e", 0.0687, 0.25, 0.178], ["Sn", "2e", 0.4556, 0.25, 0.8129], ["S", "2e", 0.0788, 0.25, 0.6952], ["S", "2e", 0.3721, 0.25, 0.3219], ["S", "2e", 0.7997, 0.25, 0.9816]]}}, "notes_on_the_results": {"notes": ["With a gap as narrow as this crystal's, r²SCAN+rVV10 can put the wrong valley lowest, as it does in Ge.", "Through its 6 S, Hf shares edges with 4 Hf and 2 Sn, and corners with 3 Sn. Through its 4 S, Sn shares edges with 2 Hf, and corners with 3 Hf and 2 Sn (Sn–S–Sn 90°).", "The strongest bonds, judged by their lengths, form layers, and the shortest contact between those is S–S at 3.69 Å.", "The crystal lies 92 meV per atom above another structure of this formula, a measured one (COD 2020347) in space group Pnma. That structure has a formation energy of −1.304 eV per atom and 23.7 Å³ per atom, and is listed with 20 atoms in its primitive cell. On its own mesh of k-points, that structure's gap is 1.4 eV in r²SCAN+rVV10.", "No moments survive from a start with parallel spins.", "The band gap is indirect, from the zone-boundary point k = (0.5, 0, 0) to Γ. The least direct gap lies at the zone-boundary point k = (0.5, 0, 0). Here k is in the reciprocal axes of the conventional cell.", "At its size, the gap in r²SCAN+rVV10 is typically 20 to 40% too narrow, by our tests, and can be under half the real one."]}, "run_times": {"relaxation_and_ground_state": ["The learned potential PET-MAD, first guess at the structure, which DFT may not use (10 atoms): 13 s on 4 vCPUs (AMD EPYC).", "r²SCAN+rVV10 single point, 2 runs (10 atoms): 8 s (60 k-points) and 14 s (40 k-points, spin-polarised) on 4 vCPUs (AMD EPYC).", "r²SCAN+rVV10 single point (10 atoms, 192 k-points): 9 s on 16 vCPUs (AMD EPYC).", "r²SCAN+rVV10 relaxation, 2 runs (10 atoms): 7 s (150 k-points, 2 steps) and 13 s (84 k-points, 9 steps) on 16 vCPUs (AMD EPYC).", "r²SCAN+rVV10 single point with band energies (10 atoms, 108 k-points, bands at 162 k-points): 11 s on 16 vCPUs (AMD EPYC).", "r²SCAN+rVV10 single point with band energies, 2 runs (10 atoms, 108 k-points): 12 s (bands at 10 k-points) and 14 s (bands at 20 k-points) on 4 vCPUs (AMD EPYC).", "r²SCAN+rVV10+SOC single point with band energies (10 atoms, 60 k-points, bands at 13 k-points): 11 s on 16 vCPUs (AMD EPYC).", "Together these used 18 vCPU-minutes."]}}